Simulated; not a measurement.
{"formula": "Cu2BeSnSe4", "space_group": "I-4", "property": "surface energy and band edges", "of": {"face": "(1 0 1)", "terminations": ["half a plane of Cu, with Se at 0.56 Å beneath it as cut", "half a plane of Cu, with Se at 0.43 Å beneath it as cut"]}, "method": {"name": "r²SCAN on a slab", "program": "dft"}, "notes": ["The cut leaves half of one plane on each side, and a face that ends in a whole plane can have very different values.", "The cut breaks 8.7 Cu–Se (2.41 to 2.42 Å) and 2.9 Be–Se (2.25 Å) bonds per nm², for the two new faces together.", "The slab's two sides differ, so its energy and stress are their means, and any pair of numbers is in the order of the terminations.", "The slab is bare and stoichiometric. A learned potential (PET-OMat) chose its cut.", "The values leave out spin–orbit coupling.", "The remaining notes are on the crystal's structure and ground state.", "r²SCAN puts Cu's and Ag's filled d levels too high, so such a compound's gap is typically 0.6 to 1.1 eV too narrow, and can close."], "caution": "Some of these results are doubtful; see the notes after them.", "structure": {"cell": {"a": 5.593, "c": 11.016}, "sites": [["Cu", "2a", 0, 0, 0], ["Cu", "2c", 0, 0.5, 0.25], ["Be", "2b", 0, 0, 0.5], ["Sn", "2d", 0, 0.5, 0.75], ["Se", "8g", 0.224, 0.2507, 0.3871]], "relaxed_in": "r²SCAN", "starting_structure": "a calculated one, made by putting other elements into a structure from the Materials Project or the Crystallography Open Database and relaxing it with the learned potential PET-OMat", "slab": {"atoms": 80, "thickness_A": 24.9, "surface_cell": {"a": 6.78, "b": 10.42, "gamma": 102.0}}}, "values": {"mean_surface_energy_J_per_m2": null, "ionisation_energy_eV": null, "electron_affinity_eV": null}, "ground_state": {"method": "r²SCAN", "program": "dft", "energy_above_hull_meV_per_atom": 18, "magnetic_order": "none"}, "notes_on_the_results": {"notes": ["As cut, the slab seems to have an electric field inside, from a polar cut or from charge that passes between its sides, and it wasn't relaxed. Another termination of this face needn't have one. Such a field tilts a slab's levels, and makes its energy depend on its thickness. So its figures are unreliable, and none is given as a value."], "on_the_method": {"known_error": "None applies, since it gives no value."}}, "run_times": {"this_property": ["The learned potential PET-OMat, first guess at the structure, which DFT may not use (8 atoms): 11 s on 4 vCPUs (AMD EPYC).", "The learned potential PET-OMat, screening and relaxations of candidate slabs, 5 runs (at most 128 atoms): from 60 s (1 face) to 7.1 min (14 faces) on 16 vCPUs (AMD EPYC), summing to 12 min.", "r²SCAN single point, 47 runs: from 21 s (32 atoms, 8 k-points, cell with vacuum) to 21 min (144 atoms, 20 k-points, cell with vacuum) on 16 vCPUs (AMD EPYC), summing to 2.8 h.", "r²SCAN single point, 6 runs: from 27 s (8 atoms, 225 k-points) to 49 s (24 atoms, 9 k-points, cell with vacuum) on 4 vCPUs (AMD EPYC), summing to 3.8 min.", "r²SCAN relaxation in a fixed cell, 18 runs (cell with vacuum): from 45 s (24 atoms, 16 k-points, 5 steps) to 20 min (144 atoms, 14 k-points, 8 steps) on 16 vCPUs (AMD EPYC), summing to 80 min.", "HSE06 single point with band energies (8 atoms, 5×5×5 k-mesh, bands at 1 k-point): 47 s on 16 vCPUs (AMD EPYC).", "r²SCAN single point with band energies, 2 runs (8 atoms, bands at 1 k-point): 12 s (5×5×5 k-mesh) and 13 s (128 k-points) on 4 vCPUs (AMD EPYC).", "r²SCAN single point with band energies (48 atoms, 60 k-points, bands at 22 k-points, cell with vacuum): 4.4 min on 16 vCPUs (AMD EPYC).", "HSE06 single point, 2 runs (cell with vacuum): 14 min (24 atoms, 9 k-points) and 29 min (32 atoms, 8 k-points) on 16 vCPUs (AMD EPYC).", "HSE06 single point, 3 runs (cell with vacuum): from 43 min (48 atoms, 6 k-points) to 1.9 h (64 atoms, 4 k-points) on 32 vCPUs (AMD EPYC), summing to 3.8 h.", "Together these used 204 vCPU-hours.", "These runs were for 9 cuts of its faces together."]}}